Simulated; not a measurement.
{"formula": "Mn3FeTe6", "space_group": "R3", "property": "plasma frequency and Fermi velocity", "method": {"name": "r²SCAN", "program": "The DFT code and BoltzTraP2 26.3.1", "known_error": "In our tests on 28 metals, its plasma frequencies missed the measured ones by 13% in the median and were mostly too high, most of all in the magnets Fe and FeSn, at 1.7 and 2.6 times the measured."}, "notes": ["BoltzTraP2 interpolated the bands from 1150 irreducible k-points. The sums over the Fermi surface are at 300 K, without spin–orbit coupling. The plasma frequency is Drude's, unscreened. All electrons are taken to have one mean free path λ, which isn't calculated. Correlations that make electrons heavier are left out.", "These are the figures of the magnetic order that is given, and can change much with that order.", "The remaining notes are on the crystal's structure and ground state.", "r²SCAN can give a metal moments that are too large, or that the real one lacks, and can choose the wrong order."], "structure": {"cell": {"a": 7.021, "c": 18.297}, "sites": [["Mn", "3a", 0, 0, 0], ["Mn", "3a", 0, 0, 0.1818], ["Mn", "3a", 0, 0, 0.5], ["Fe", "3a", 0, 0, 0.681], ["Te", "9b", -0.0156, 0.6524, 0.9246], ["Te", "9b", -0.0125, 0.3336, 0.423]], "relaxed_in": "r²SCAN", "starting_structure": "a calculated one from the Alexandria database"}, "values": {"plasma_frequency_eV": 2.26, "rms_fermi_velocity_1e5_m_per_s": 3.67, "resistivity_times_mean_free_path_1e-16_ohm_m2": 38.6, "lowest_plasma_frequency_eV": 1.93, "highest_plasma_frequency_eV": 2.81, "resistivity_times_mean_free_path_along_best_axis_1e-16_ohm_m2": 26.8, "resistivity_times_mean_free_path_along_worst_axis_1e-16_ohm_m2": 49.4, "spin_polarisation_of_current_percent": 76}, "ground_state": {"method": "r²SCAN", "program": "dft", "energy_above_hull_meV_per_atom": 72, "magnetic_order": "ferrimagnetic"}, "notes_on_the_results": {"notes": ["The plasma frequency is 1.93 eV in the ab plane and 2.81 along c, with a root mean square of 2.26.", "The resistivity times λ is 49.4 × 10⁻¹⁶ Ω m² in the ab plane and 26.8 along c, with a harmonic mean of 38.6.", "The mean plasma frequency is 2.13 eV for the majority spin and 0.78 eV for the minority spin, which add in squares. In these sums the two spins have 0.33 and 0.05 states per eV and atom, with root-mean-square velocities of 3.69 and 3.55 × 10⁵ m/s. With one relaxation time, the current's spin polarisation is 76%, in favour of the majority spin."]}, "run_times": {"this_property": ["r²SCAN single point with band energies, 8 runs (10 atoms, 7×7×7 k-mesh, spin-polarised): from 23 s (bands at 56 k-points) to 2.5 min (bands at 320 k-points) on 16 vCPUs, summing to 13 min.", "BoltzTraP2, band interpolation and Boltzmann transport, 4 runs (10 atoms, 11 bands): from 6 s (56 irreducible k-points) to 13 s (1,150 irreducible k-points) on 4 vCPUs (AMD EPYC), summing to 33 s.", "Together these used 3.6 vCPU-hours."]}}